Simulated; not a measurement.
{"formula": "SrPdN", "space_group": "P4_2/mmc", "property": "orbital make-up of the electronic states", "method": {"name": "r²SCAN, with Löwdin's projections of the states", "program": "our DFT code", "known_error": "In our tests on 61 crystals, our DFT code and VASP agreed within 0.05 eV on a centre and 1 point on a share nine times in ten, but another choice of orbitals often changes a share by 10 to 60% of itself, and typically moves a centre by 0.1 eV, or by 0.3 for an early metal's d and 0.7 for a metal's p."}, "notes": ["Our DFT code projects the states on free atoms' orbitals, made orthogonal by Löwdin's method, and our own script averages over energy, so counts and shares are approximate.", "A shell's centre is the mean energy of the middle 80% of its filled states, over all its element's atoms, and its marks are the means around their 10% and 90% points. Its count includes its share of the bonds, so a formally empty shell has one too.", "What a shell has below the lowest energy that is counted, as in the 2s bands of N, O and F, is left out, so its count can be short.", "Energies are from the Fermi level, and states are counted down to −12 eV. A shell may have gaps between its marks, so its centre is a mean and needn't be a level. Weight in a distant band can pull a mark far out, and the centre too.", "Densities of states are of both spins, and are converged to about 5%, except beside narrow peaks and in dips. Those at the Fermi level are averaged over about 0.1 eV, so beside a steep edge they take in its tail.", "The rest of the states lies in shells that aren't named, such as most elements' outer s, or in no orbital, as between the atoms. Most metals' empty p shells aren't projected on, so their neighbours' counts and shares take in part of that weight.", "The empty d shell of Sr is projected on for the shares, and not for the counts.", "The d shell of Sr is wide enough to take in part of the neighbours' states, so its weight at the Fermi level can be too high."], "structure": {"cell": {"a": 3.87, "c": 7.501}, "sites": [["Sr", "2e", 0, 0, 0.25], ["Pd", "2b", 0.5, 0.5, 0], ["N", "2c", 0, 0.5, 0]], "relaxed_in": "r²SCAN", "starting_structure": "a calculated one from the Alexandria database"}, "values": {"filled_shells": {"Pd 4d": {"electrons_per_atom": 8.9, "centre_eV": -3.37, "lower_mark_eV": -5.3, "upper_mark_eV": -1.6}, "N 2p": {"electrons_per_atom": 4.4, "centre_eV": -3.52, "lower_mark_eV": -6.1, "upper_mark_eV": -0.9}}, "states_at_the_fermi_level_per_eV_per_atom": 0.4, "mean_states_per_eV_per_atom_in_ranges_from_the_fermi_level": {"−1.5 to 0 eV": 0.41, "−0.3 to 0 eV": 0.37, "0 to 0.3 eV": 0.47, "0 to 1.5 eV": 0.24}, "shares_at_the_fermi_level_percent": {"N 2p": 44, "Pd 4d": 40, "Sr 4d": 12, "the rest": 4}, "states_at_the_fermi_level_per_eV_per_atom_of_its_element": {"Sr 4d": 0.14, "Pd 4d": 0.47, "N 2p": 0.53}}, "ground_state": {"method": "r²SCAN", "program": "our DFT code", "energy_above_hull_meV_per_atom": 62, "magnetic_order": "none"}, "notes_on_the_results": {"notes": ["Within 1.5 eV of the Fermi level the density of states, per eV and atom and averaged over about 0.1 eV, is highest (0.71) at +0.40 eV. It stays above half of that from −0.23 to +0.58 eV. Within 1.5 eV of the Fermi level it is lowest (0.002) at +0.80 eV."]}, "run_times": {"this_property": ["Our DFT code, r²SCAN single point with density of states, 2 runs (6 atoms, 405 k-points, 2,601-point k-mesh for the density of states): 21 to 22 s each on 4 vCPUs (AMD EPYC).", "Of these, the runs added for the analysis of the shells (methods run: r²SCAN) used 84 vCPU-seconds.", "Of these, the runs added for the analysis of the Fermi level (methods run: r²SCAN) used 88 vCPU-seconds.", "A calculation may also rest on runs that weren't added for it."]}}